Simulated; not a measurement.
{"formula": "SrPb5Se6", "space_group": "C2/m", "property": "orbital make-up of the electronic states", "method": {"name": "r²SCAN+rVV10, with Löwdin's projections of the states", "program": "our DFT code", "known_error": "In our tests on 61 crystals, our DFT code and VASP agreed within 0.05 eV on a centre and 1 point on a share nine times in ten, but another choice of orbitals often changes a share by 10 to 60% of itself, and typically moves a centre by 0.1 eV, or by 0.3 for an early metal's d and 0.7 for a metal's p."}, "notes": ["Our DFT code projects the states on free atoms' orbitals, made orthogonal by Löwdin's method, and our own script averages over energy, so counts and shares are approximate.", "A shell's centre is the mean energy of the middle 80% of its filled states, over all its element's atoms, and its marks are the means around their 10% and 90% points. Its count includes its share of the bonds, so a formally empty shell has one too.", "Energies are from the valence-band top, and states are counted down to −17 eV. A shell may have gaps between its marks, so its centre is a mean and needn't be a level. Weight in a distant band can pull a mark far out, and the centre too.", "The shares of the highest filled and the lowest empty state are means over any states that are degenerate with them. Those within 0.3 eV can differ, since a flatter band nearby can outweigh that state.", "The rest of the states lies in shells that aren't named, such as most elements' outer s, or in no orbital, as between the atoms. Most metals' empty p shells aren't projected on, so their neighbours' counts and shares take in part of that weight.", "The empty d shell of Sr is projected on for the shares, and not for the counts.", "The d shell of Sr is wide enough to take in part of the neighbours' states, so its weight in the filled states can be too high.", "These states are calculated without spin–orbit coupling, which would split Pb 6p and Se 4p.", "The remaining notes are on the crystal's structure and ground state.", "Without spin–orbit coupling, the gap in r²SCAN+rVV10 of a compound of Pb, Bi or Po can be far wider than the real one, as it is in PbTe and Bi₂Te₃.", "With spin–orbit coupling a gap in r²SCAN+rVV10 is usually too narrow, so it needn't be nearer the real one than the gap without."], "values": {"filled_shells": {"Pb 6s": {"electrons_per_atom": 1.9, "centre_eV": -7.26, "lower_mark_eV": -9.2, "upper_mark_eV": -1.4}, "Pb 6p": {"electrons_per_atom": 1.6, "centre_eV": null, "lower_mark_eV": null, "upper_mark_eV": -1.4}, "Se 4p": {"electrons_per_atom": 4.7, "centre_eV": -2.11, "lower_mark_eV": -4.7, "upper_mark_eV": -0.7}}, "shares_within_0.3_eV_of_the_valence_band_top_percent": {"Se 4p": 64, "Pb 6s": 23, "Pb 6p": 5, "Sr 4d": 5, "the rest": 2}, "shares_within_0.3_eV_of_the_conduction_band_bottom_percent": {"Pb 6p": 72, "Se 4p": 7, "Pb 6s": 1, "the rest": 20}, "shares_of_the_highest_filled_state_percent": {"Se 4p": 63, "Pb 6s": 26, "Sr 4d": 7, "Pb 6p": 1, "the rest": 2}, "shares_of_the_lowest_empty_state_percent": {"Pb 6p": 77, "Se 4p": 2, "the rest": 21}}, "structure": {"cell": {"a": 7.548, "b": 13.071, "c": 7.547, "beta": 109.47}, "sites": [["Sr", "2a", 0, 0, 0], ["Pb", "2d", 0, 0.5, 0.5], ["Pb", "4g", 0, 0.3337, 0], ["Pb", "4h", 0, 0.1668, 0.5], ["Se", "4i", 0.2509, 0, 0.7501], ["Se", "8j", 0.2495, 0.3327, 0.7499]], "relaxed_in": "r²SCAN+rVV10", "starting_structure": "a calculated one from the Alexandria database"}, "ground_state": {"method": "r²SCAN+rVV10", "program": "our DFT code", "energy_above_hull_meV_per_atom": 7, "magnetic_order": "none"}, "notes_on_the_results": {"notes": ["Part of Pb 6p lies far down, among the s bands, which pull its lower mark down to −12.0 eV, and can pull its centre too, which comes out at −3.70 eV, so neither is given as a value."]}, "run_times": {"this_property": ["Our DFT code, r²SCAN+rVV10 single point with density of states, 2 runs (12 atoms, 4×4×4 k-mesh, 648-point k-mesh for the density of states): 32 to 53 s each on 16 vCPUs.", "Of these, the runs added for the analysis of the shells (methods run: r²SCAN+rVV10) used 14 vCPU-minutes.", "Of these, the runs added for the analysis of the band edges (methods run: r²SCAN+rVV10) used 8.5 vCPU-minutes.", "A calculation may also rest on runs that weren't added for it."]}}